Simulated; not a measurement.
{"formula": "Hf2Ni2InBi", "space_group": "I-42d", "property": "piezoelectric response", "method": {"name": "r²SCAN, from the Berry phases and stresses of strained cells, the Born charges and the vibrations at Γ, at 0 K", "program": "dft", "known_error": "In our tests of r²SCAN on three crystals like wurtzite, d₃₃ was 2 to 20% from the measured one, and a soft crystal's coefficients, or those whose electrons' and atoms' parts largely cancel, can be much further off."}, "notes": ["The coefficients are the independent ones of one domain, in Voigt's notation, with x along a and y in the plane of a and b. e is for a held strain, and d for a free crystal. Both change sign in the inverted crystal.", "The values leave out spin–orbit coupling.", "The remaining notes are on the crystal's structure and ground state.", "Without spin–orbit coupling, the gap in r²SCAN of a compound of Pb, Bi or Po can be far wider than the real one, as it is in PbTe and Bi₂Te₃."], "structure": {"cell": {"a": 6.136, "c": 12.3}, "sites": [["Hf", "8c", 0, 0, 0.2438], ["Ni", "8d", 0.2511, 0.25, 0.125], ["In", "4a", 0, 0, 0], ["Bi", "4b", 0, 0, 0.5]], "relaxed_in": "r²SCAN", "starting_structure": "a calculated one from the Open Quantum Materials Database"}, "values": {"largest_longitudinal_e_C_per_m2": 0.25, "largest_longitudinal_d_pC_per_N": 1.8, "largest_shear_d_pC_per_N": 3.1, "size_of_hydrostatic_d_pC_per_N": 0.0, "largest_longitudinal_g_mV_m_per_N": 7.8, "largest_thickness_coupling_k2_percent": 0.1, "largest_shear_thickness_coupling_k2_percent": 0.3, "largest_clamped_film_e31f_C_per_m2": 0.25, "largest_harvesting_figure_GPa": 0.27, "e_C_per_m2": {"e14": 0.21, "e36": 0.22}, "d_pC_per_N": {"d14": 3.1, "d36": 3.1}, "elastic_constants_GPa": {"C11": 241, "C12": 71.5, "C13": 70.2, "C33": 236, "C44": 69.1, "C66": 69.2}}, "ground_state": {"method": "r²SCAN", "program": "dft", "energy_above_hull_meV_per_atom": 0, "magnetic_order": "none"}, "notes_on_the_results": {"notes": ["The longitudinal e is largest in size along (x, y, z) = (0.58, 0.58, 0.58), at +0.25 C/m². Of that, +0.08 comes from the electrons with the atoms held, and +0.17 from the atoms' shifts, to which the vibration at 216 cm⁻¹ (85% Ni, by kinetic energy) gives +0.21.", "A plate's most nearly longitudinal thickness vibration has a coupling k² of up to 0.1%, with the plate's normal along (x, y, z) = (0.58, 0.58, 0.58). Along it, the static permittivity with the cell held is 25.9, and the stiffness against stretching is 219 GPa. A shear thickness vibration's k² is up to 0.3%, with the normal along (x, y, z) = (0.71, 0.00, 0.71). Its motion is along (x, y, z) = (0.00, 1.00, 0.00), with an e of 0.21 C/m² in size and a stiffness at zero field of 69.1 GPa. The static permittivity along that normal is 25.9.", "In a film that its substrate holds in the plane, the transverse coefficient e₃₁,f, which is the charge on its faces for a stretch in the plane, is up to 0.25 C/m² in size, with the film's normal along (x, y, z) = (0.41, 0.41, 0.82). With that normal, e₃₁,f is −0.25 C/m² for a stretch along (x, y, z) = (0.71, −0.71, 0.00), against −0.06 for one across that. Of the −0.25, −0.08 comes from the electrons with the atoms held, and −0.17 from the atoms' shifts, to which the vibration at 216 cm⁻¹ (82% Ni and 12% In, by kinetic energy) gives −0.28. The harvesting figure e₃₁,f²/ε is up to 0.27 GPa, with the normal along (x, y, z) = (0.41, 0.41, 0.82), where the film's relative permittivity is 26.0.", "In size, the largest longitudinal d is 1.8 pC/N, along (x, y, z) = (0.58, 0.58, 0.58). The largest voltage coefficient g of a plate with electrodes on its faces, which is d over the free crystal's permittivity, both along its normal, is 7.8 mV m/N, along (x, y, z) = (0.58, 0.58, 0.58). The largest shear coefficient of any cut is 3.1 pC/N in size, with the field along c, and the shear in the plane normal to the field. The crystal isn't polar, so an equal pressure on all sides gives no polarisation."]}, "run_times": {"this_property": ["r²SCAN DFPT Γ-point phonons, permittivity and Born charges with their ground state (12 atoms, 200 k-points, further k-points of its own for the field's response): 4.9 min on 16 vCPUs (Intel Xeon).", "r²SCAN single point with Berry-phase polarisation (12 atoms, 8×8×8 k-mesh): 2.0 min on 4 vCPUs (Intel Xeon).", "r²SCAN single point with Berry-phase polarisation, 4 runs (12 atoms, 8×8×8 k-mesh): 31 to 64 s each on 16 vCPUs, summing to 3.3 min.", "Together these used 2.3 vCPU-hours."]}}